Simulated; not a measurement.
{"formula": "ZnSe", "space_group": "P6_3mc", "property": "vacancy", "of": {"defect": "Zn vacancy", "charge": 0}, "method": {"name": "r²SCAN supercell, relaxed in a fixed cell", "program": "dft", "known_error": "In 25 pure metals the vacancy's energy was 0.3 eV from the measured one on average and up to 1.1 eV off, and five vacancies other than O's in compounds with a gap were 0.2 to 1.1 eV too low; no alloy or metallic compound was checked, and of magnetic compounds only two oxides, whose O vacancies were 0.3 and 0.9 eV too high."}, "notes": ["It is in a supercell of 72 atoms that repeats every 12.0 Å.", "In the compound the chemical potential of Zn is at most its element's, and wherever it is lower, the vacancy costs less by as much.", "A hybrid might put the form with bonded anions lowest, since a functional without exact exchange favours holes that are spread out. HSE with 34.5% exact exchange and spin–orbit coupling puts the Te–Te pair of CdTe's Cd vacancy 0.52 eV under the tetrahedral form (Kavanagh et al., arXiv:2103.00984).", "This functional tends to spread holes that may really be localised, with a distortion and a deep level, and no starting structure was made to localise a single one.", "Only the neutral defect was calculated, though in a crystal with a gap a charged one may cost less.", "The remaining notes are on the crystal's structure and ground state.", "The gap in r²SCAN is typically 20 to 30% too narrow, by our tests."], "values": {"formation_energy_with_its_atom_put_in_its_element_eV": 3.67, "the_same_with_no_atom_moved_eV": 3.83, "element_as": "hcp Zn (space group P6_3/mmc)", "change_of_net_moment_muB": 0.0}, "structure": {"cell": {"a": 4, "c": 6.57}, "sites": [["Zn", "2b", "1/3", "2/3", 0], ["Se", "2b", "1/3", "2/3", 0.374]], "relaxed_in": "r²SCAN", "starting_structure": "a measured one from the Crystallography Open Database"}, "ground_state": {"method": "r²SCAN", "program": "dft", "energy_above_hull_meV_per_atom": 0, "magnetic_order": "none"}, "notes_on_the_results": {"notes": ["Relaxing moves the nearest atoms: 4 Se by 0.10 Å inwards on average.", "The crystal's gap in r²SCAN is 1.92 eV, and the vacancy leaves 2.0 holes in the valence band or near it. Electrons or holes crowd the band of so small a cell, and an estimate of that, 0.03 eV, has been taken off the energy.", "A learned potential (PET-OMat) gave DFT its first guess, and found no other low minimum by pushing the atoms around this vacancy. Two further starting structures for DFT had a new bond between two of the vacancy's anions. Those gave no clearly lower form. Also relaxed: the same site from a starting structure with bonded anions, 0.43 eV higher (its largest move is Se's 0.79 Å and its shortest new contact is Se–Se at 2.44 Å)."]}, "run_times": {"this_property": ["The learned potential PET-OMat, relaxations of a supercell with a vacancy (71 atoms, 1 defect position): 35 s on 16 vCPUs (Intel Xeon).", "r²SCAN relaxation in a fixed cell, 6 runs (2×2×2 k-mesh): from 43 s (71 atoms, 5 steps) to 1.9 min (71 atoms, 9 steps) on 16 vCPUs (AMD EPYC), summing to 7.7 min.", "r²SCAN single point, 9 runs (71 atoms, spin-polarised): from 58 s (2×2×2 k-mesh) to 3.2 min (18 k-points) on 16 vCPUs (AMD EPYC), summing to 15 min.", "r²SCAN single point, 2 runs (4 atoms): 5 s (144 k-points) and 5 s (324 k-points) on 4 vCPUs (AMD EPYC).", "Together these used 6.1 vCPU-hours.", "Its runs, timed or not, include those on the perfect crystal, but not any shared ones behind its element's energy."]}}